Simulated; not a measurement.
{"formula": "CuHg2AlSe4", "space_group": "I-4", "property": "surface energy and band edges", "of": {"face": "(1 0 2)", "terminations": ["Se, with CuHg2AlSe2 at 0.16 Å beneath it as cut", "Se, with CuHg2AlSe2 at 0.17 Å beneath it as cut"]}, "method": {"name": "r²SCAN+rVV10 on a slab, with HSE06 for the band edges that are marked so", "program": "dft", "known_error": "In our tests on ten faces, ionisation energies were on average 0.4 eV off in HSE06 and 0.8 in r²SCAN, and up to 1.1 and 1.7 too low (MgO), and seven faces' affinities 0.3 and 0.4 eV off on average, and up to 0.9 and 1.2; the surface energy is untested."}, "notes": ["The cut breaks 4.1 Hg–Se (2.66 to 2.68 Å), 2.1 Al–Se (2.40 Å) and 2.1 Cu–Se (2.39 Å) bonds per nm², for the two new faces together.", "The slab's two sides differ, so its energy and stress are their means, and any pair of numbers is in the order of the terminations.", "The slab is bare and stoichiometric. A learned potential (PET-OMat) chose its cut and starting positions, from which r²SCAN+rVV10 relaxed it, with its middle held. A reconstruction may have been missed.", "The values leave out spin–orbit coupling.", "The remaining notes are on the crystal's structure and ground state.", "r²SCAN+rVV10 puts Cu's and Ag's filled d levels too high, so such a compound's gap is typically 0.6 to 1.1 eV too narrow, and can close."], "values": {"mean_surface_energy_J_per_m2": 0.47, "ionisation_energy_eV": [5.29, 5.32], "electron_affinity_eV": [5.14, 5.17], "ionisation_energy_hse06_eV": [5.77, 5.8], "electron_affinity_hse06_eV": [4.9, 4.92], "mean_tensile_surface_stress_averaged_over_directions_N_per_m": 0.3, "outer_atoms_move_out_from_slab_middle_A": [{"Se": 0.27}, {"Se": 0.02}]}, "structure": {"cell": {"a": 5.887, "c": 11.466}, "sites": [["Cu", "2a", 0, 0, 0], ["Hg", "2b", 0, 0, 0.5], ["Hg", "2c", 0, 0.5, 0.25], ["Al", "2d", 0, 0.5, 0.75], ["Se", "8g", 0.21, 0.2506, 0.8758]], "relaxed_in": "r²SCAN+rVV10", "starting_structure": "a calculated one from the Alexandria database", "slab": {"atoms": 64, "thickness_A": 16.4, "surface_cell": {"a": 5.89, "b": 16.43, "gamma": 90.0}}}, "ground_state": {"method": "r²SCAN+rVV10", "program": "dft", "energy_above_hull_meV_per_atom": 7, "magnetic_order": "none"}, "run_times": {"this_property": ["The learned potential PET-OMat, first guess at the structure, which DFT may not use (8 atoms): 10 s on 4 vCPUs (Intel Xeon).", "The learned potential PET-OMat, screening and relaxations of candidate slabs, 3 runs (at most 128 atoms): from 85 s (1 face) to 4.8 min (14 faces) on 16 vCPUs (AMD EPYC), summing to 7.9 min.", "r²SCAN+rVV10 single point, 27 runs: from 11 s (8 atoms, 170 k-points) to 13 min (128 atoms, 20 k-points, cell with vacuum) on 16 vCPUs (AMD EPYC), summing to 65 min.", "r²SCAN+rVV10 single point (8 atoms, 144 k-points): 20 s on 4 vCPUs (AMD EPYC).", "r²SCAN+rVV10 relaxation in a fixed cell, 9 runs (cell with vacuum): from 72 s (40 atoms, 8 k-points, 6 steps) to 6.3 min (64 atoms, 24 k-points, 7 steps) on 16 vCPUs (AMD EPYC), summing to 26 min.", "r²SCAN+rVV10 single point with band energies (64 atoms, 10 k-points, bands at 22 k-points, cell with vacuum): 3.7 min on 16 vCPUs (AMD EPYC).", "r²SCAN+rVV10 single point with band energies, 2 runs (8 atoms, bands at 1 k-point): 10 s (75 k-points) and 14 s (5×5×5 k-mesh) on 4 vCPUs (AMD EPYC).", "HSE06 single point with band energies, 2 runs (8 atoms, 75 k-points): 18 s (bands at 1 k-point) and 31 s (bands at 3 k-points) on 16 vCPUs (AMD EPYC).", "HSE06 single point, 2 runs: 31 s (8 atoms, 75 k-points) and 15 min (40 atoms, 3 k-points, cell with vacuum) on 16 vCPUs (AMD EPYC).", "HSE06 single point (48 atoms, 6 k-points, cell with vacuum): 37 min on 32 vCPUs (AMD EPYC).", "Together these used 52 vCPU-hours.", "These runs were for 6 cuts of its faces together."]}}